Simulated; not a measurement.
{"formula": "LiSrRhH6", "space_group": "F-43m", "property": "Bader charges", "method": {"name": "r²SCAN, with Bader's analysis of the density", "program": "our DFT code", "known_error": "In our tests on over 100 crystals, our DFT code's and VASP's mean charges of an element differed by 0.01 e in the median, and by about 0.3 e at most, in perchlorates, where our DFT code's match a calculation with all the electrons."}, "notes": ["A Bader charge is not an oxidation state: in a salt it's usually smaller, and in an alloy it also counts how the atoms share the space.", "Our own script averages the atoms' charges, and gives any maximum of the density on a bond between two like atoms of a non-metal or metalloid to those atoms.", "The remaining notes are on the crystal's structure and ground state.", "The gap in r²SCAN is typically 20 to 30% too narrow, by our tests."], "values": {"mean_charges_e": {"Li": 0.92, "Sr": 1.53, "Rh": -0.01, "H": -0.41}, "mean_basin_volumes_Å3": {"Li": 4.5, "Sr": 17.6, "Rh": 18.2, "H": 9.5}}, "structure": {"cell": {"a": 7.294}, "sites": [["Li", "4a", 0, 0, 0], ["Sr", "4b", 0.5, 0.5, 0.5], ["Rh", "4c", 0.25, 0.25, 0.25], ["H", "24g", 0.0233, 0.25, 0.25]], "relaxed_in": "r²SCAN", "starting_structure": "a calculated one, made by putting other elements into a structure from the Materials Project or the Crystallography Open Database and relaxing it with the learned potential PET-OMat"}, "ground_state": {"method": "r²SCAN", "program": "our DFT code", "energy_above_hull_meV_per_atom": 0, "magnetic_order": "none"}, "run_times": {"this_property": ["Our DFT code, r²SCAN single point with Bader charges (9 atoms, 7×7×7 k-mesh): 7 s on 4 vCPUs (Intel Xeon)."]}}